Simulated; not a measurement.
{"formula": "RbCdP", "space_group": "P6_3/mmc", "property": "refractive index and optical absorption", "method": {"name": "r²SCAN+rVV10 by independent particles, moved to HSE06's gap, without excitons, local fields, phonons or spin–orbit coupling", "program": "dft", "known_error": "In our tests on 54 crystals with direct gaps over 1.2 eV, it missed the refractive index measured below the gap by 3% on average, while Abbe numbers were about a quarter too high, and absorption near the edge was often only half the measured."}, "notes": ["The onsets share the error of HSE06's gap. In our tests on 150 semiconductors to which it gave 1 to 4 eV, HSE06 missed the measured gap by 0.3 eV on average, and was up to about 1 eV too narrow in ionic ones."], "caution": "Some of these results are doubtful; see the notes after them.", "values": {"refractive_index_at_long_wavelengths": 2.78, "electronic_permittivity": 7.74, "refractive_index_at_589_nm": 2.88, "refractive_index_at_589_nm_by_polarisation": {"across c": 3.11, "along c": 2.39}, "birefringence_at_long_wavelengths": 0.836, "birefringence_at_589_nm": 0.726, "abbe_number": null, "onset_of_direct_absorption_at_1_per_μm_eV": 1.03, "onset_above_band_gap_eV": 0.02, "onset_of_direct_absorption_at_10_per_μm_eV": 1.81, "direct_absorption_at_589_nm_per_μm": 12, "efficiency_of_an_ideal_solar_cell_0.5_μm_thick_by_direct_absorption_percent": 30.5}, "structure": {"cell": {"a": 4.4, "c": 10.516}, "sites": [["Rb", "2a", 0, 0, 0], ["Cd", "2c", "1/3", "2/3", 0.25], ["P", "2d", "1/3", "2/3", 0.75]], "relaxed_in": "r²SCAN+rVV10", "starting_structure": "a calculated one, made by putting other elements into a structure from the Materials Project or the Crystallography Open Database and relaxing it with the learned potential PET-OMat"}, "ground_state": {"method": "r²SCAN+rVV10", "program": "dft", "energy_above_hull_meV_per_atom": 13, "magnetic_order": "none"}, "notes_on_the_results": {"notes": ["Every transition is moved up by 0.35 eV, which makes the least direct gap 1.01 eV, as in HSE06. That is also its band gap.", "The transition across r²SCAN+rVV10's least direct gap, at Γ, is allowed: its Kane energy 2|p|²/m is 7.18 eV, as a mean over polarisations (11 across c and 0.00 along c). That is summed over the 2 transitions within about 0.03 eV of the lowest.", "Some polarisation reaches 1 per μm at 1.02 eV, and at 2.45 eV all of them do, a spread of 1.43 eV. By axis, it is first reached at 1.02 eV across c and 2.45 eV along c.", "Up to 8 eV, the mean ε₂, smoothed by 0.1 eV, has peaks of 3.6 at 1.9 eV, 11 at 3.8 eV and 5.8 at 6.5 eV.", "Light of 589 nm lies above the direct gap, so the index there is the real part of a complex one, which we haven't tested and which can change fast with the wavelength. The mean index rises by 0.1765 from 656 to 486 nm, for an Abbe number of 10.6, which doesn't count, since the crystal absorbs at or near those wavelengths.", "Sunlight (AM1.5G) offers 47.9 mA/cm² above the band gap of 1.01 eV, of which a film 500 nm thick on a mirror, with no reflection at its front, absorbs 46.3. With only the radiative loss of a perfect absorber with that gap, a film's efficiency would be 30.5%.", "The remaining notes are on the crystal's structure and ground state.", "The crystal lies 13 meV per atom above another structure of this formula, one from Alexandria in space group P4/nmm.", "At its size, the gap in r²SCAN+rVV10 is typically 20 to 40% too narrow, by our tests, and can be under half the real one."]}, "run_times": {"this_property": ["HSE06 single point with band energies (6 atoms, 108 k-points, bands at 1 k-point): 15 s on 16 vCPUs (AMD EPYC).", "r²SCAN+rVV10 single point with independent-particle optics (6 atoms, 256 k-points, 66 bands, k·p interpolation between the k-points): 26 s on 4 vCPUs (AMD EPYC).", "r²SCAN+rVV10 single point with independent-particle optics (6 atoms, 256 k-points, 1 k-point for the optics, 11 empty bands): 11 s on 4 vCPUs (AMD EPYC).", "Together these used 6.5 vCPU-minutes."]}}